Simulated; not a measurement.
{"formula": "V4Ni15Cu", "space_group": "P4/mmm", "property": "electric field gradients and quadrupole couplings", "method": {"name": "r²SCAN", "program": "our DFT code", "known_error": "In our tests on 74 crystals, none a known magnet or with a U, 83 quadrupole couplings lay typically 10% from the measured ones, but small ones can be far off, and in four salts with nearly degenerate d orbitals Fe's Mössbauer splittings were mostly 1.6 to 3 times too large."}, "notes": ["The gradients are for atoms at rest. Vzz is the tensor's principal value of largest size. A coupling is the size of eQVzz/h, for the isotope's tabulated quadrupole moment Q (Stone, IAEA, INDC(NDS)-0833, 2021). A site's number counts its element's sites in the structure's order.", "The gradients are those of the magnetic state, whose order, uneven filling of the orbitals or slight distortion can give a site a gradient or an asymmetry that the structure's symmetry forbids. Where it makes a site's atoms differ, the largest is given. An NQR line leaves out the hyperfine field of that order, which would split it.", "The remaining notes are on the crystal's structure and ground state.", "r²SCAN can give a metal moments that are too large, or that the real one lacks, and can choose the wrong order."], "caution": "Some of these results are doubtful; see the notes after them.", "structure": {"cell": {"a": 3.519, "c": 17.546}, "sites": [["V", "2g", 0, 0, 0.1934], ["V", "2g", 0, 0, 0.3986], ["Ni", "1c", 0.5, 0.5, 0], ["Ni", "2e", 0, 0.5, 0.5], ["Ni", "2h", 0.5, 0.5, 0.2006], ["Ni", "2h", 0.5, 0.5, 0.3995], ["Ni", "4i", 0, 0.5, 0.1014], ["Ni", "4i", 0, 0.5, 0.2988], ["Cu", "1a", 0, 0, 0]], "relaxed_in": "r²SCAN", "starting_structure": "a calculated one from the Alexandria database"}, "values": {"sites": {"V1": {"Vzz_1e21_V_per_m2": 0.23, "asymmetry": 0.0, "isotope": "51V", "quadrupole_coupling_size_MHz": 0.29, "highest_NQR_line_MHz": 0.062}, "V2": {"Vzz_1e21_V_per_m2": 0.2, "asymmetry": 0.0, "isotope": "51V", "quadrupole_coupling_size_MHz": 0.25, "highest_NQR_line_MHz": 0.054}, "Ni1": {"Vzz_1e21_V_per_m2": -0.13, "asymmetry": 0.0, "isotope": "61Ni", "quadrupole_coupling_size_MHz": 0.498, "highest_NQR_line_MHz": 0.249}, "Ni2": {"Vzz_1e21_V_per_m2": -3.63, "asymmetry": 0.12, "isotope": "61Ni", "quadrupole_coupling_size_MHz": 14.2, "highest_NQR_line_MHz": 7.14}, "Ni3": {"Vzz_1e21_V_per_m2": -3.64, "asymmetry": 0.0, "isotope": "61Ni", "quadrupole_coupling_size_MHz": 14.3, "highest_NQR_line_MHz": 7.13}, "Ni4": {"Vzz_1e21_V_per_m2": -3.39, "asymmetry": 0.0, "isotope": "61Ni", "quadrupole_coupling_size_MHz": 13.3, "highest_NQR_line_MHz": 6.65}, "Ni5": {"Vzz_1e21_V_per_m2": -2.82, "asymmetry": 0.54, "isotope": "61Ni", "quadrupole_coupling_size_MHz": 11.1, "highest_NQR_line_MHz": 5.79}, "Ni6": {"Vzz_1e21_V_per_m2": -3.02, "asymmetry": 0.08, "isotope": "61Ni", "quadrupole_coupling_size_MHz": 11.8, "highest_NQR_line_MHz": 5.92}, "Cu": {"Vzz_1e21_V_per_m2": 0.79, "asymmetry": 0.0, "Vzz_axis": "along c", "isotope": "63Cu", "quadrupole_coupling_size_MHz": 4.23, "highest_NQR_line_MHz": 2.11}}}, "ground_state": {"method": "r²SCAN", "program": "our DFT code", "energy_above_hull_meV_per_atom": 33, "magnetic_order": "antiferromagnetic"}, "notes_on_the_results": {"notes": ["By Löwdin's projections, Cu's d orbitals hold 9.76 electrons, and dxy + dx²−y² − (dxz + dyz)/2 − dz² is 0.00, with z along the axis of Vzz. These counts move charge from anions to cations, so they compare only between sites with like neighbours, and to about 0.03 electron. A positive imbalance makes Vzz more positive, but uneven p orbitals, which aren't counted, often outweigh it.", "The gradient at Ni1, Ni2, Ni3, Ni4, Ni5 and Ni6 is less sure than the known error says. In our repeats of gradients over 0.3 × 10²¹ V/m² that passed our other checks, our DFT code's and VASP's sizes differed by over a quarter at 17 of 48 sites of Ni and 12 of 44 of Ir, against 4% of all others.", "At V1, V2, Ni1, Ni2, Ni3, Ni4, Ni5 and Ni6, a coarser mesh of k-points may change the gradient by up to a quarter, or by 0.04 × 10²¹ V/m² where it is small."]}, "run_times": {"this_property": ["Our DFT code, r²SCAN single point with electric field gradients, 2 runs (40 atoms, spin-polarised): 2.4 min (144 k-points) and 3.3 min (256 k-points) on 16 vCPUs (Intel Xeon).", "Our DFT code, r²SCAN single point (40 atoms, 484 k-points, spin-polarised): 3.6 min on 16 vCPUs (AMD EPYC).", "Together these used 2.5 vCPU-hours."]}}